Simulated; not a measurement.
{"title": "CH₃* + H* → CH₄(g), at an adatom and the nearest rest atom (Ge–CH₃ and Ge–H) on Ge(111)-2×2 with adatoms", "sort": "recombinative desorption", "process": "epitaxy on Ge from the vapour, or its doping, pretreatment or contamination", "equation": "CH₃* + H* → CH₄(g)", "surface": "Ge(111)-2×2 with adatoms: one adatom over a second-layer atom (the T4 site) and one rest atom in each 2×2 unit, as a model of the clean face's larger reconstruction. It is clean but for the reacting site. The site is an adatom and the nearest rest atom (Ge and Ge), of which the first bears CH₃ and the second H. In the equation, * marks a group on the surface.", "series": [{"series": "recombinative desorption, as the reaction changes (crystal: Ge; face: (111)-2×2 with adatoms; cover of the other sites: none; site: an adatom and the nearest rest atom)", "what_changes": "the reaction", "here": "CH₃* + H* → CH₄(g), at an adatom and the nearest rest atom (Ge–CH₃ and Ge–H)"}, {"series": "recombinative desorption, as the crystal changes (reaction: CH₃* + H* → CH₄(g); face: (111)-2×2 with adatoms; cover of the other sites: none; site: an adatom and the nearest rest atom)", "what_changes": "the crystal", "here": "Ge, at an adatom and the nearest rest atom (Ge–CH₃ and Ge–H)"}, {"series": "recombinative desorption, as the face changes (reaction: CH₃* + H* → CH₄(g); crystal: Ge; cover of the other sites: none)", "what_changes": "the face", "here": "(111)-2×2 with adatoms, at an adatom and the nearest rest atom (Ge–CH₃ and Ge–H)"}, {"series": "recombinative desorption, as the site's atoms change (reaction: CH₃* + H* → CH₄(g); crystal: Ge; face: (111)-2×2 with adatoms; cover of the other sites: none; site: an adatom and the nearest rest atom)", "what_changes": "the site's atoms", "here": "at an adatom and the nearest rest atom (Ge–CH₃ and Ge–H)"}], "method": {"slab": "The slab has 8 atomic layers, and was built at the bulk's r²SCAN+rVV10 lattice constants. Its lowest two layers are held, as is the underside's ending of H. The top's reconstruction and cover were chosen, and weren't tested against others. For this record DFT relaxed all but the 36 held atoms of the slab's 116 (Ge₉₉CH₁₆), in a periodic cell of 13.86 by 13.86 Å at 60° (1.66 nm²) that is 30 Å high.", "dft": "Plane-wave PAW DFT in our DFT code, with a cutoff of 510 eV (around which the plane waves fade out), a 2×2 mesh of k-points shifted from Γ by 0.5 and 0.5 of a step, Gaussian smearing of 0.02 eV and a dipole correction. Each gas is one molecule in a box, at the same cutoff. Structures were converged on r²SCAN+rVV10's own forces, to 0.03 eV/Å unless a doubt says otherwise, by our optimiser, in which a learned potential only chooses the next point. Each energy is then a single point with a search for lower electronic states, magnetic ones included. The values in HSE06-D3(BJ), rev-vdW-DF2 and RPBE are such single points on r²SCAN+rVV10's structures, and not those methods' own minima or saddles. RPBE has no dispersion term, so can put a state that dispersion binds, as it does a large adsorbed molecule, far too high.", "search": "Paths were searched with the potential PET-MAD (PET-MAD-S 1.6, learned from r²SCAN without spin), with D3(BJ) added. From 2 choices of reacting atoms it relaxed 96 poses with the bonds half made, tried to climb from 10 of them to saddles, and drove the bonds from 10 other starts, and found 6 paths, repeats included. 2 of the lowest paths were then tried in DFT. The record gives one that runs downhill from the gas if there is one, and otherwise the lowest, preferring those without side reactions. Each saddle has a negative curvature in DFT, and was followed down on both sides. A lower path, or another reaction altogether, may exist.", "zero_point_terms": "They are harmonic, from the vibrations of 16 atoms at and around the reacting bonds, with all the others held. Each is for r²SCAN+rVV10's own states, and needn't suit a method whose value is between others."}, "known_errors": ["This sort of step missed our check against measurements. Against 6 measured barriers to the desorption of H₂ from Si, Ge and diamond, and of HCl and HBr from Ge, with zero-point terms added and the lowest of our mechanisms for each, r²SCAN+rVV10 was off by 0.33 eV on average (15% of their mean size), and too high in 4. On the same structures the error was 0.34 eV (15%) in HSE06-D3(BJ), 0.43 eV (19%) in rev-vdW-DF2, 0.49 eV (21%) in RPBE. Of 8 differences over 0.3 eV between those cases, r²SCAN+rVV10 had the right sign in 8, and was off by 0.63 eV (39%) on average. Most of the references rest on desorption peaks with an assumed prefactor, and are uncertain by about 15%. The largest misses, on diamond, are each for one mechanism. ", "In 94 random steps of this kind, a second search with two to four times the tries found a path more than 0.1 eV lower, or one with no barrier, in 6, where barriers averaged 1.0 eV. Six slower ones hadn't ended, and neither search can find a mechanism that wasn't among its routes.", "On our structures, mostly of non-metals, VASP's single points repeated 133 of r²SCAN+rVV10's barriers to 0.008 eV on average (1% of their mean size), and 159 reaction energies to 0.012 eV (1%). A finer k-mesh moved such values by under 0.01 eV on average (under 1%), and by 0.17 eV at most.", "Energies are electronic ones, extrapolated to no smearing, with no zero-point, thermal or entropy terms and no spin–orbit coupling. They hold for this slab and coverage, and the slab's size wasn't varied for this case."], "reacting_bonds": {"site_and_mechanism": "the two groups join and leave", "bonds_to_form": ["C113–H112"], "bonds_to_break": ["Ge110–C113", "Ge3–H112"], "bonds_free_to_break_or_stay": ["Ge110–Ge4"]}, "outcome": "One saddle was found on the path.", "values": [{"quantity": "barrier", "definition": "The energy of the saddle less that of the surface before the step. The path itself starts 0.03 eV above the latter, and no barrier between those two was calculated.", "eV": {"r²SCAN+rVV10": 2.3, "HSE06-D3(BJ)": 2.43, "rev-vdW-DF2": 1.99, "RPBE": 2.22}, "agreement": "The slab's 3 methods with dispersion span 0.44 eV, or 19% of r²SCAN+rVV10's value.", "zero_point_term_to_add_eV": {"r²SCAN+rVV10": -0.09}}, {"quantity": "reverse barrier", "definition": "The energy of the saddle less that of the path's end.", "eV": {"r²SCAN+rVV10": 2.12, "HSE06-D3(BJ)": 2.21, "rev-vdW-DF2": 2.15, "RPBE": 2.41}, "agreement": "The slab's 3 methods with dispersion span 0.09 eV, or 4% of r²SCAN+rVV10's value.", "zero_point_term_to_add_eV": {"r²SCAN+rVV10": -0.14}}, {"quantity": "reaction energy", "definition": "The energy of the products apart less that of the surface before the step. It's negative where the step releases energy. The surface after is the lowest of 2 relaxed forms.", "eV": {"r²SCAN+rVV10": 0.27, "HSE06-D3(BJ)": 0.35, "rev-vdW-DF2": -0.08, "RPBE": -0.25}, "agreement": "The slab's 3 methods with dispersion disagree on the sign, and span 0.43 eV, or 159% of r²SCAN+rVV10's value. RPBE, without dispersion, has the opposite sign to r²SCAN+rVV10.", "zero_point_term_to_add_eV": {"r²SCAN+rVV10": 0.02}}, {"quantity": "reaction energy before anything leaves", "definition": "The energy of the path's end less that of the surface before the step.", "eV": {"r²SCAN+rVV10": 0.18, "HSE06-D3(BJ)": 0.22, "rev-vdW-DF2": -0.16, "RPBE": -0.19}, "agreement": "The slab's 3 methods with dispersion disagree on the sign, and span 0.38 eV, or 211% of r²SCAN+rVV10's value. RPBE, without dispersion, has the opposite sign to r²SCAN+rVV10.", "zero_point_term_to_add_eV": {"r²SCAN+rVV10": 0.05}}, {"quantity": "desorption energy of what leaves", "definition": "The energy of the products apart less that of the path's end. It includes the surface's relaxation afterwards, and no barrier to it was searched for.", "eV": {"r²SCAN+rVV10": 0.09, "HSE06-D3(BJ)": 0.13, "rev-vdW-DF2": 0.08, "RPBE": -0.07}, "agreement": "The slab's 3 methods with dispersion agree on the sign, and span 0.05 eV. RPBE, without dispersion, has the opposite sign to r²SCAN+rVV10.", "zero_point_term_to_add_eV": {"r²SCAN+rVV10": -0.03}}], "rate_constants": {"about": "log₁₀ of rates in s⁻¹ over one saddle at one site, by harmonic transition-state theory. Each takes its method's energies, and r²SCAN+rVV10's quantum vibrations of the atoms that the zero-point terms cover, with those under 50 cm⁻¹ raised to that. The spread is that of the methods with dispersion. It isn't the whole error, since tunnelling, other paths, anharmonic motion and the other atoms' entropy are left out. None is given where a barrier is too low for the theory, or from a molecule that the method binds by under 3kT. They haven't been checked against measurements, and aren't rates of growth or etching.", "tables": [{"of": "From the surface before the step over the saddle.", "rates": [{"celsius": 300, "log10_per_second": {"r²SCAN+rVV10": -6.4, "HSE06-D3(BJ)": -7.6, "rev-vdW-DF2": -3.7, "RPBE": -5.7}, "spread_in_decades": 3.9}, {"celsius": 400, "log10_per_second": {"r²SCAN+rVV10": -3.5, "HSE06-D3(BJ)": -4.5, "rev-vdW-DF2": -1.2, "RPBE": -2.9}, "spread_in_decades": 3.3}, {"celsius": 500, "log10_per_second": {"r²SCAN+rVV10": -1.3, "HSE06-D3(BJ)": -2.2, "rev-vdW-DF2": 0.7, "RPBE": -0.8}, "spread_in_decades": 2.9}]}]}, "notes": ["HSE06-D3(BJ)'s values are less sure, since the program warned of the saddle (dispersion reference change)."], "states": {"about": "All of these are r²SCAN+rVV10's, unless a key names another method. An atom's number is its place in the cell, and a bonded neighbour is any atom within about 1.3 times the sum of the covalent radii, which at a saddle can be a mere contact. Energies count from the surface before the step, with any arriving gas far away. An imaginary wavenumber is from DFT's curvature along a direction that the optimiser's model gave, so its size is a lower limit. Stiff vibrations are the harmonic ones above 1300 cm⁻¹, of the atoms around the reacting bonds alone. Bader's charges are left out where their basins were doubtful, and on a slab with covalent bonds between like atoms, where their signs can mislead. Löwdin's are on another scale, and are too positive by the electrons that their orbitals miss, as their mean shows. A slab's gap and edges are those of the whole thin slab at its k-points, surface states and underside included, so they aren't the material's own. Those points omit Γ, so they can overstate even the slab's gap, and serve only to compare states. Where a molecule has no bound empty level, its LUMO is a state of its box. The dipole is the whole cell's, and is positive where its positive end is on top.", "in_order": [{"state": "the surface before the step", "is": "a minimum", "energy_eV": 0.0, "lengths_Å": {"C113–H112": 5.02, "Ge110–C113": 1.97, "Ge3–H112": 1.54, "Ge110–Ge4": 2.59}, "stiff_vibrations_per_cm": [1441, 1443, 2039, 3041, 3139, 3140], "bonded_neighbours_Å": {"Ge3": "H112 1.54, Ge15 2.43, Ge14 2.43, Ge17 2.43", "Ge4": "Ge16 2.47, Ge13 2.52, Ge18 2.52, Ge110 2.59", "Ge110": "C113 1.97, Ge4 2.59, Ge2 2.59, Ge6 2.59, Ge16 2.90", "H112": "Ge3 1.54", "C113": "H115 1.09, H116 1.09, H114 1.09, Ge110 1.97"}, "loewdin_charges_e": {"Ge3": 0.09, "Ge4": -0.02, "Ge110": 0.35, "H112": -0.02, "C113": -0.69, "mean of all atoms": 0.03}, "gap_eV": {"r²SCAN+rVV10": 0.51, "HSE06-D3(BJ)": 0.78}, "band_edges_from_the_vacuum_eV": {"r²SCAN+rVV10": {"highest_filled": -4.53, "lowest_empty": -4.01}, "HSE06-D3(BJ)": {"highest_filled": -4.62, "lowest_empty": -3.84}}, "dipole_e_Å": 0.02}, {"state": "the path's start", "is": "a minimum", "energy_eV": 0.03, "lengths_Å": {"C113–H112": 5.01, "Ge110–C113": 1.97, "Ge3–H112": 1.54, "Ge110–Ge4": 2.59}}, {"state": "the saddle", "is": "a saddle", "energy_eV": 2.3, "lengths_Å": {"C113–H112": 1.64, "Ge110–C113": 2.53, "Ge3–H112": 1.72, "Ge110–Ge4": 2.91}, "angles_deg": {"Ge110–C113–H112": 125, "Ge3–H112–C113": 140}, "imaginary_wavenumber_per_cm": 1150, "stiff_vibrations_per_cm": [1355, 1409, 3095, 3255, 3302], "bonded_neighbours_Å": {"Ge3": "H112 1.72, Ge15 2.44, Ge14 2.44, Ge17 2.44", "Ge4": "Ge16 2.47, Ge13 2.51, Ge18 2.52, Ge110 2.91", "Ge110": "Ge2 2.61, Ge6 2.61, Ge16 2.88, Ge4 2.91", "H112": "Ge3 1.72", "C113": "H116 1.08, H115 1.08, H114 1.08"}, "loewdin_charges_e": {"Ge3": 0.04, "Ge4": 0.0, "Ge110": 0.17, "H112": 0.06, "C113": -0.59, "mean of all atoms": 0.03}, "gap_eV": {"r²SCAN+rVV10": 0.54, "HSE06-D3(BJ)": 0.81}, "dipole_e_Å": -0.11}, {"state": "the path's end", "is": "a minimum", "energy_eV": 0.18, "lengths_Å": {"C113–H112": 1.09, "Ge110–C113": 3.62, "Ge3–H112": 3.15, "Ge110–Ge4": 2.63}, "bonded_neighbours_Å": {"Ge3": "Ge15 2.48, Ge14 2.48, Ge17 2.48", "Ge4": "Ge16 2.49, Ge13 2.50, Ge18 2.50, Ge110 2.63", "Ge110": "Ge16 2.59, Ge2 2.62, Ge6 2.63, Ge4 2.63", "H112": "C113 1.09", "C113": "H114 1.09, H112 1.09, H115 1.09, H116 1.09"}, "loewdin_charges_e": {"Ge3": -0.1, "Ge4": 0.03, "Ge110": 0.12, "H112": 0.2, "C113": -0.64, "mean of all atoms": 0.03}, "gap_eV": {"r²SCAN+rVV10": 0.6, "HSE06-D3(BJ)": 0.87}, "dipole_e_Å": -0.24}, {"state": "the surface after the step", "is": "a minimum", "lengths_Å": {"Ge110–Ge4": 2.63}, "bonded_neighbours_Å": {"Ge3": "Ge14 2.48, Ge15 2.48, Ge17 2.48", "Ge4": "Ge16 2.49, Ge13 2.50, Ge18 2.50, Ge110 2.63", "Ge110": "Ge16 2.59, Ge2 2.63, Ge4 2.63, Ge6 2.63"}, "loewdin_charges_e": {"Ge3": -0.09, "Ge4": 0.03, "Ge110": 0.11, "mean of all atoms": 0.03}, "gap_eV": {"r²SCAN+rVV10": 0.6, "HSE06-D3(BJ)": 0.87}, "band_edges_from_the_vacuum_eV": {"r²SCAN+rVV10": {"highest_filled": -4.81, "lowest_empty": -4.21}, "HSE06-D3(BJ)": {"highest_filled": -4.88, "lowest_empty": -4.01}}, "dipole_e_Å": -0.27}, {"state": "the leaving gas", "is": "a molecule of CH₄", "lengths_Å": {"C113–H112": 1.09}, "bonded_neighbours_Å": {"H112": "C113 1.09", "C113": "H114 1.09, H115 1.09, H116 1.09, H112 1.09"}, "loewdin_charges_e": {"H112": 0.21, "C113": -0.65, "mean of all atoms": 0.04}, "homo_lumo_gap_eV": {"r²SCAN+rVV10": 9.74, "HSE06-D3(BJ)": 10.18}}]}, "structures": {"about": "Positions in Å of the reacting groups and the atoms that hold them, with the vacuum along +z. The slab is periodic in its plane, so two bonded atoms may be printed a cell apart. The minima and saddles are r²SCAN+rVV10's.", "the path's start": "Ge2 9.39 0.20 18.13; Ge3 5.77 2.00 18.21; Ge4 12.46 2.00 18.11; Ge6 9.38 3.81 18.12; Ge13 13.71 -0.11 17.54; Ge14 6.97 0.02 17.48; Ge15 3.46 2.01 17.45; Ge16 10.38 2.01 16.78; Ge17 6.96 3.99 17.47; Ge18 13.72 4.11 17.54; Ge110 10.40 2.01 19.69; H112 5.75 2.00 19.75; C113 10.37 2.01 21.67; H114 11.40 1.98 22.04; H115 9.88 2.92 22.01; H116 9.83 1.14 22.02", "the saddle": "Ge2 9.32 0.14 18.06; Ge3 5.76 2.00 18.35; Ge4 12.50 2.00 18.17; Ge6 9.32 3.87 18.06; Ge13 13.71 -0.10 17.54; Ge14 6.91 0.05 17.44; Ge15 3.47 2.01 17.50; Ge16 10.40 2.01 16.88; Ge17 6.91 3.96 17.44; Ge18 13.72 4.11 17.54; Ge110 10.04 2.01 19.74; H112 6.34 2.00 19.97; C113 7.75 2.00 20.80; H114 7.57 1.99 21.87; H115 7.87 2.96 20.32; H116 7.88 1.06 20.30", "the path's end": "Ge2 9.29 0.10 18.03; Ge3 5.76 2.00 18.75; Ge4 12.59 2.01 18.01; Ge6 9.28 3.92 18.04; Ge13 13.76 -0.14 17.50; Ge14 6.84 0.15 17.51; Ge15 3.62 2.01 17.49; Ge16 10.38 2.02 16.87; Ge17 6.83 3.86 17.50; Ge18 13.77 4.15 17.50; Ge110 10.39 2.00 19.46; H112 7.27 2.01 21.52; C113 8.09 2.01 22.24; H114 7.68 2.00 23.25; H115 8.69 2.90 22.10; H116 8.70 1.12 22.09"}, "run_times": ["relaxations with the learned potential PET-MAD and D3(BJ) (116 atoms): 38 s on 8 vCPUs (AMD EPYC).", "search for the step's paths with the learned potential PET-MAD and D3(BJ) (116 atoms): 1,833 s on 16 vCPUs (AMD EPYC).", "r²SCAN+rVV10 relaxation in our DFT code, with the learned potential PET-MAD choosing the steps, 3 runs (111 to 116 atoms): 219 to 499 s each on 16 vCPUs (Intel Xeon).", "r²SCAN+rVV10 single point in our DFT code, with a search for lower electronic states, 4 runs (111 to 116 atoms): 837 to 1,606 s each on 16 vCPUs (Intel Xeon).", "r²SCAN+rVV10 search for saddles and their ends in our DFT code, with the learned potential PET-MAD choosing the steps (116 atoms): 2,555 s on 32 vCPUs (AMD EPYC).", "r²SCAN+rVV10 single point in our DFT code, with a search for lower electronic states, 3 runs (116 atoms): 539 to 602 s each on 32 vCPUs (AMD EPYC 9755, Intel Xeon).", "r²SCAN+rVV10 relaxation of a molecule in our DFT code, with the learned potential PET-MAD choosing the steps (5 atoms): 21 s on 8 vCPUs (AMD EPYC).", "r²SCAN+rVV10 single point of a molecule in our DFT code, with a search for lower electronic states (5 atoms): 18 s on 8 vCPUs (AMD EPYC).", "rev-vdW-DF2 single point of a molecule in our DFT code, with a search for lower electronic states (5 atoms): 19 s on 8 vCPUs (Intel Xeon).", "RPBE single point of a molecule in our DFT code, with a search for lower electronic states (5 atoms): 11 s on 8 vCPUs (Intel Xeon).", "HSE06-D3(BJ) single point of a molecule in our DFT code, with a search for lower electronic states (5 atoms): 22 s on 8 vCPUs (Intel Xeon).", "rev-vdW-DF2 single point in our DFT code, with a search for lower electronic states (116 atoms): 654 s on 16 vCPUs (Intel Xeon).", "RPBE single point in our DFT code, with a search for lower electronic states (116 atoms): 393 s on 16 vCPUs (AMD EPYC).", "HSE06-D3(BJ) single point in our DFT code, with a search for lower electronic states (116 atoms): 44 s on one H100.", "rev-vdW-DF2 single points on 3 structures in our DFT code, with a search for lower electronic states (116 atoms): 1,510 s on 16 vCPUs (Intel Xeon).", "RPBE single points on 3 structures in our DFT code, with a search for lower electronic states (116 atoms): 1,093 s on 16 vCPUs (Intel Xeon).", "HSE06-D3(BJ) single points on 3 structures in our DFT code, with a search for lower electronic states (116 atoms): 115 s on one H100.", "r²SCAN+rVV10 force constants by finite differences in our DFT code, 4 runs (111 to 116 atoms): 2,323 to 4,558 s each on 16 vCPUs (AMD EPYC, Intel Xeon).", "r²SCAN+rVV10 force constants by finite differences in our DFT code (5 atoms): 88 s on 8 vCPUs (Intel Xeon)."]}